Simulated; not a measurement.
{"formula": "ScHf2Co", "space_group": "Pnma", "property": "relaxed structure and formation energy", "method": {"name": "r²SCAN", "program": "dft", "known_error": "On alloys and other crystals with few anions or none in our tests, it missed measured formation enthalpies by 0.05 eV per atom and volumes by 1.5% on average. Its competing phases and elements may have used any of our builds. Put on one zero, their energies agreed within 0.13 meV per atom in nine of ten, but about one magnetic run in fifty ended in another state."}, "notes": ["A learned potential took the relaxation's first steps, and DFT finished it. No distortion of lower symmetry was looked for, except any that an order of spins or orbitals brings, so the crystal may be unstable against one.", "The values with spin–orbit coupling rest on a further run, with no atom moved. All the others leave it out.", "The hull is built from a list of measured and predicted phases of these elements, in the same method. Most of those were relaxed by a learned potential and then loosely by DFT, which in a few left the potential's cell as it was.", "In our tests the cohesive energies of 22 transition metals missed by 0.4 eV per atom on average, and a compound carries its elements' errors in proportion.", "The states at the Fermi level are averaged over about 0.1 eV.", "The formation energy is relative to hcp Sc (ferromagnetic in r²SCAN, unlike the real metal; the moments lower that metal by about 40 meV per Sc atom), hcp Hf and ferromagnetic fcc Co (lower in r²SCAN than its usual form).", "Our list of phases has no other structure of this formula, so none was compared.", "r²SCAN puts the magnetic metals Cr, Fe and Co too low in energy beside many of their compounds, so one that has been made can seem unstable, most of all where that element is among its competing phases. In our tests, the formation energies of CoSb, Co₂P, Zr₂Co, HfCo₂, FeGe, FeSi and Cr₃Si lay about 0.1 to 0.2 eV per atom above measured ones, but those of Pt's alloys with Cr or Fe (CrPt₃, FePt, FePt₃ and Fe₃Pt) lay about as far below."], "values": {"formation_energy_eV_per_atom": -0.122, "energy_above_hull_meV_per_atom": 86, "cohesive_energy_eV_per_atom": 5.49, "band_gap_eV": 0.0, "states_at_fermi_level_per_eV_per_atom": 0.87, "unenhanced_sommerfeld_coefficient_mJ_per_K2_per_mol_of_atoms": 2.04, "density_g_per_cm3": 9.78, "volume_Å3_per_atom": 19.57, "magnetic_order": "none", "formation_energy_with_spin_orbit_eV_per_atom": -0.128, "band_gap_with_spin_orbit_eV": 0.0, "states_at_fermi_level_with_spin_orbit_per_eV_per_atom": 0.9, "dimensions_of_bonding": 3, "is_polar": false, "nearest_neighbours_Å": {"Hf–Co": 2.5, "Sc–Co": 2.52}, "neighbours": {"Sc": "2 Co at 2.52 and 2.63 Å (139° apart), 10 Hf at 3.22 to 3.60 Å and 2 Sc at 3.31 Å [1 more Co at 3.34 Å]", "Hf": "3 Co (1 at 2.50, 1 at 2.55 and 1 at 3.16 Å, the nearest two 92° apart), 6 Hf at 3.13 to 3.37 Å and 5 Sc at 3.22 to 3.60 Å", "Co": "6 Hf (2 at 2.50, 2 at 2.55 and 2 at 3.16 Å) and 2 Sc at 2.52 and 2.63 Å"}, "shortest_distances_of_other_pairs_Å": {"Co–Co": 3.65}, "lowest_mixture_of_other_formulas": [{"formula": "HfCo", "space_group": "Pm-3m", "share_of_atoms": 0.5, "formation_energy_eV_per_atom": -0.412, "structure_is_from": "the Materials Project"}, {"formula": "ScHf5", "space_group": "P-62m", "share_of_atoms": 0.3, "formation_energy_eV_per_atom": -0.006, "structure_is_from": "the Materials Project"}, {"formula": "Sc", "share_of_atoms": 0.2}], "energy_above_that_mixture_meV_per_atom": 86}, "structure": {"cell": {"a": 6.144, "b": 8.937, "c": 5.701}, "sites": [["Sc", "4c", 0.0284, 0.25, 0.142], ["Hf", "8d", 0.1725, 0.0616, 0.6773], ["Co", "4c", 0.3853, 0.25, 0.9226]], "relaxed_in": "r²SCAN", "before_relaxation": {"source": "a calculated one from the Alexandria database", "space_group": "Pnma", "cell": {"a": 6.186, "b": 8.897, "c": 5.73}, "sites": [["Sc", "4c", 0.0279, 0.25, 0.1409], ["Hf", "8d", 0.1759, 0.0611, 0.6754], ["Co", "4c", 0.3865, 0.25, 0.9242]]}}, "notes_on_the_results": {"notes": ["No lower state came from starting with parallel or opposed spins."]}, "run_times": {"relaxation_and_ground_state": ["The learned potential PET-OMat, first guess at the structure, which DFT may not use (16 atoms): 10 s on 4 vCPUs (AMD EPYC).", "r²SCAN single point, 4 runs (16 atoms): from 22 s (150 k-points, light settings) to 53 s (36 k-points, spin-polarised) on 4 vCPUs (Intel Xeon), summing to 2.0 min.", "r²SCAN single point, 9 runs: from 24 s (16 atoms, 294 k-points) to 2.5 min (32 atoms, 90 k-points, spin-polarised, light settings) on 16 vCPUs (Intel Xeon), summing to 8.1 min.", "r²SCAN relaxation (16 atoms, 120 k-points, 8 steps): 46 s on 16 vCPUs (Intel Xeon).", "r²SCAN single point with band energies (16 atoms, 150 k-points, bands at 165 k-points): 28 s on 16 vCPUs (AMD EPYC).", "r²SCAN single point with density of states (16 atoms, 64 k-points, 512-point k-mesh for the density of states): 21 s on 16 vCPUs (Intel Xeon).", "r²SCAN+SOC single point with density of states (16 atoms, 64 k-points, 512-point k-mesh for the density of states): 80 s on 16 vCPUs (Intel Xeon).", "Together these used 3.1 vCPU-hours."]}}